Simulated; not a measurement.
{"formula": "C8H14Br2N2O2", "space_group": "P2_1/c", "property": "electric field gradients and quadrupole couplings", "method": {"name": "r²SCAN+rVV10", "program": "dft", "known_error": "In our tests on 74 crystals, 83 quadrupole couplings of various elements lay typically 10% from the measured ones, and within 25% four times in five, though small ones can be far off."}, "notes": ["The gradients are for atoms at rest. Vzz is the tensor's principal value of largest size. A coupling is the size of eQVzz/h, for the isotope's tabulated quadrupole moment Q (Stone, IAEA, INDC(NDS)-0833, 2021). A site's number counts its element's sites in the structure's order.", "Our tests had no ²H, and no ¹⁴N in a molecule. Where water or a CH₃, NH₃ or NH₄ group turns, a measured coupling is an average, and can be far smaller.", "The remaining notes are on the crystal's structure and ground state.", "In a crystal of molecules, the gap in r²SCAN+rVV10 was typically 35 to 45% narrower than by G₀W₀ in our tests."], "structure": {"cell": {"a": 8.597, "b": 7.414, "c": 9.094, "beta": 107.98}, "sites": [["C", "4e", 0.0103, 0.0669, 0.0659], ["C", "4e", 0.0259, 0.761, 0.4898], ["C", "4e", 0.3168, 0.6834, 0.037], ["C", "4e", 0.4798, 0.656, 0.1588], ["H", "4e", 0.0077, 0.6484, 0.8913], ["H", "4e", 0.0571, 0.197, 0.4465], ["H", "4e", 0.0709, 0.5298, 0.3665], ["H", "4e", 0.1351, 0.0618, 0.1456], ["H", "4e", 0.2174, 0.7585, 0.7068], ["H", "4e", 0.4784, 0.6868, 0.2752], ["H", "4e", 0.475, 0.0201, 0.3491], ["O", "4e", 0.3014, 0.668, 0.8976], ["N", "4e", 0.1922, 0.7158, 0.0915], ["Br", "4e", 0.3549, 0.1864, 0.8822]], "relaxed_in": "r²SCAN+rVV10", "starting_structure": "a measured one from the Crystallography Open Database"}, "values": {"sites": {"C1": {"Vzz_1e21_V_per_m2": -0.65, "asymmetry": 0.58}, "C2": {"Vzz_1e21_V_per_m2": 3.03, "asymmetry": 0.3}, "C3": {"Vzz_1e21_V_per_m2": 3.4, "asymmetry": 0.3}, "C4": {"Vzz_1e21_V_per_m2": 4.73, "asymmetry": 0.34}, "H1": {"Vzz_1e21_V_per_m2": 2.73, "asymmetry": 0.06, "isotope": "2H", "quadrupole_coupling_size_MHz": 0.189, "highest_NQR_line_MHz": 0.144}, "H2": {"Vzz_1e21_V_per_m2": 2.67, "asymmetry": 0.06, "isotope": "2H", "quadrupole_coupling_size_MHz": 0.185, "highest_NQR_line_MHz": 0.141}, "H3": {"Vzz_1e21_V_per_m2": 2.71, "asymmetry": 0.03, "isotope": "2H", "quadrupole_coupling_size_MHz": 0.187, "highest_NQR_line_MHz": 0.142}, "H4": {"Vzz_1e21_V_per_m2": 2.7, "asymmetry": 0.02, "isotope": "2H", "quadrupole_coupling_size_MHz": 0.187, "highest_NQR_line_MHz": 0.141}, "H5": {"Vzz_1e21_V_per_m2": 2.99, "asymmetry": 0.21, "isotope": "2H", "quadrupole_coupling_size_MHz": 0.206, "highest_NQR_line_MHz": 0.165}, "H6": {"Vzz_1e21_V_per_m2": 2.67, "asymmetry": 0.06, "isotope": "2H", "quadrupole_coupling_size_MHz": 0.185, "highest_NQR_line_MHz": 0.141}, "H7": {"Vzz_1e21_V_per_m2": 2.58, "asymmetry": 0.02, "isotope": "2H", "quadrupole_coupling_size_MHz": 0.179, "highest_NQR_line_MHz": 0.135}, "O": {"Vzz_1e21_V_per_m2": -13.6, "asymmetry": 0.5, "isotope": "17O", "quadrupole_coupling_size_MHz": 8.43, "highest_NQR_line_MHz": 2.42}, "N": {"Vzz_1e21_V_per_m2": -6.28, "asymmetry": 0.43, "isotope": "14N", "quadrupole_coupling_size_MHz": 3.1, "highest_NQR_line_MHz": 2.66}, "Br": {"Vzz_1e21_V_per_m2": 75.6, "asymmetry": 0.03, "Vzz_axis": "towards a neighbouring C", "isotope": "79Br", "quadrupole_coupling_size_MHz": 564, "highest_NQR_line_MHz": 282}}}, "ground_state": {"method": "r²SCAN+rVV10", "program": "dft", "energy_above_hull_meV_per_atom": 213, "magnetic_order": "none"}, "notes_on_the_results": {"notes": ["Among the atoms of Br, Vzz lies along 2 different directions.", "By Löwdin's projections, Br's p orbital along the axis of Vzz holds 1.22 electrons, and the two across it 1.96 each on average. These counts move charge from anions to cations, so they compare only between sites with like neighbours, and to about 0.03 electron. In our tests such counts followed large changes of a gradient, but not always those of about 10%.", "The remaining notes are on the crystal's structure and ground state.", "Its volume ends 7% smaller than in the measured structure from which it began. The calculation leaves out thermal and zero-point expansion."]}, "run_times": {"this_property": ["r²SCAN+rVV10 single point with electric field gradients (56 atoms, 72 k-points): 20 s on 16 vCPUs (AMD EPYC).", "r²SCAN+rVV10 single point (56 atoms, 72 k-points): 26 s on 16 vCPUs (AMD EPYC).", "Together these used 12 vCPU-minutes."]}}